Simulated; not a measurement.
{"formula": "MgCo2B6", "space_group": "Immm", "property": "relaxed structure and formation energy", "method": {"name": "r²SCAN", "program": "dft", "known_error": "On alloys and other crystals with few anions or none in our tests, it missed measured formation enthalpies by 0.05 eV per atom and volumes by 1.5% on average. Its competing phases and elements may have used any of our builds. Put on one zero, their energies agreed within 0.13 meV per atom in nine of ten, but about one magnetic run in fifty ended in another state."}, "notes": ["A learned potential took the relaxation's first steps, and DFT finished it. No distortion of lower symmetry was looked for, except any that an order of spins or orbitals brings, so the crystal may be unstable against one.", "The hull is built from a list of measured and predicted phases of these elements, in the same method. Most of those were relaxed by a learned potential and then loosely by DFT, which in a few left the potential's cell as it was.", "In our tests the cohesive energies of 22 transition metals missed by 0.4 eV per atom on average, and a compound carries its elements' errors in proportion.", "The states at the Fermi level are averaged over about 0.1 eV.", "A label such as B1 counts that element's sites, in the structure's order.", "The formation energy is relative to hcp Mg, ferromagnetic fcc Co (lower in r²SCAN than its usual form) and α-rhombohedral B.", "Our list of phases has no other structure of this formula, so none was compared.", "r²SCAN puts the magnetic metals Cr, Fe and Co too low in energy beside many of their compounds, so one that has been made can seem unstable, most of all where that element is among its competing phases. In our tests, the formation energies of CoSb, Co₂P, Zr₂Co, HfCo₂, FeGe, FeSi and Cr₃Si lay about 0.1 to 0.2 eV per atom above measured ones, but those of Pt's alloys with Cr or Fe (CrPt₃, FePt, FePt₃ and Fe₃Pt) lay about as far below."], "values": {"formation_energy_eV_per_atom": -0.166, "energy_above_hull_meV_per_atom": 71, "cohesive_energy_eV_per_atom": 5.53, "band_gap_eV": 0.0, "states_at_fermi_level_per_eV_per_atom": 0.19, "unenhanced_sommerfeld_coefficient_mJ_per_K2_per_mol_of_atoms": 0.44, "density_g_per_cm3": 4.58, "volume_Å3_per_atom": 8.33, "magnetic_order": "none", "dimensions_of_bonding": 3, "is_polar": false, "nearest_neighbours_Å": {"B–B": 1.7, "Co–B": 2.0, "Mg–B": 2.54}, "neighbours": {"Mg": "16 B (4 at 2.54, 8 at 2.69 and 4 at 2.95 Å) and 2 Mg at 3.02 Å", "Co": "10 B (2 at 2.00, 4 at 2.11 and 4 at 2.18 Å) and 1 Co at 2.57 Å", "B1": "3 B (2 at 1.70 and 1 at 1.82 Å), 4 Co at 2.18 Å and 2 Mg at 2.54 Å", "B2": "3 B (1 at 1.70 and 2 at 1.79 Å), 3 Co (1 at 2.00 and 2 at 2.11 Å) and 3 Mg (2 at 2.69 and 1 at 2.95 Å)"}, "shortest_distances_of_other_pairs_Å": {"Mg–Co": 3.22}, "lowest_mixture_of_other_formulas": [{"formula": "MgCoB4", "space_group": "Pbam", "share_of_atoms": 0.5, "formation_energy_eV_per_atom": -0.243, "structure_is_from": "OQMD"}, {"formula": "CoB", "space_group": "Pnma", "share_of_atoms": 0.278, "formation_energy_eV_per_atom": -0.287, "structure_is_from": "the Materials Project"}, {"formula": "MgB7", "space_group": "Imma", "share_of_atoms": 0.222, "formation_energy_eV_per_atom": -0.16, "structure_is_from": "the Materials Project"}], "energy_above_that_mixture_meV_per_atom": 71}, "structure": {"cell": {"a": 3.02, "b": 5.914, "c": 8.396}, "sites": [["Mg", "2a", 0, 0, 0], ["Co", "4j", 0.5, 0, 0.347], ["B", "4h", 0, 0.1538, 0.5], ["B", "8l", 0, 0.2427, 0.3074]], "relaxed_in": "r²SCAN", "before_relaxation": {"source": "a calculated one from the Alexandria database", "space_group": "Immm", "cell": {"a": 3.043, "b": 5.909, "c": 8.467}, "sites": [["Mg", "2a", 0, 0, 0], ["Co", "4j", 0.5, 0, 0.347], ["B", "4h", 0, 0.1542, 0.5], ["B", "8l", 0, 0.2427, 0.3075]]}}, "notes_on_the_results": {"notes": ["No lower state came from starting with parallel or opposed spins.", "It has no gap, as the valence and conduction bands overlap, by at least 0.30 eV."]}, "run_times": {"relaxation_and_ground_state": ["The learned potential PET-OMat, first guess at the structure, which DFT may not use (9 atoms): 13 s on 4 vCPUs (AMD EPYC).", "r²SCAN single point, 8 runs (9 atoms): from 6 s (432 k-points, light settings) to 14 s (432 k-points, spin-polarised, light settings) on 4 vCPUs (AMD EPYC), summing to 65 s.", "r²SCAN single point, 4 runs (18 atoms, spin-polarised, light settings): from 5 s (216 k-points) to 10 s (288 k-points) on 16 vCPUs (AMD EPYC), summing to 31 s.", "r²SCAN relaxation (9 atoms, 540 k-points, 8 steps): 16 s on 16 vCPUs (AMD EPYC).", "r²SCAN single point with band energies, 2 runs (9 atoms, 640 k-points): 7 s (bands at 476 k-points) and 10 s (bands at 1,515 k-points) on 16 vCPUs (AMD EPYC).", "r²SCAN single point with band energies (9 atoms, 640 k-points, bands at 12 k-points): 7 s on 4 vCPUs (AMD EPYC).", "Together these used 23 vCPU-minutes."]}}